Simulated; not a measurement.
{"formula": "ZrNi6Sn", "space_group": "P4/mmm", "property": "optical response and colour of a metal", "method": {"name": "r²SCAN", "program": "dft", "known_error": "In our tests on 21 metals, its reflectance near 633 nm missed the measured one by 4 percentage points in the median, but by 19 to 28 in copper, TiN and AuAl₂, and in an earlier test by 38 in VN."}, "notes": ["The spectrum is that of independent particles, without local fields or spin–orbit coupling. The free electrons' damping isn't calculated, but taken as 0.1 eV. The transitions between bands are smeared by 0.1 eV, and their lifetimes, which would smooth peaks and dips, are left out.", "A reflectance is a flat surface's at normal incidence, and the colour is that of its mirror reflection in daylight. They and ε are means over polarisations. The film is free-standing and has that mean ε, and the sunlight is AM1.5G. The sphere is far smaller than the wavelength, and a value for a range is a mean over photon energy. The dip is the lowest clear local minimum from 390 to 750 nm, and its place is only rough.", "The lowest plasmon is taken as the first energy at which ε₁ rises through zero with an ε₂ under 2, or under 5 if that zero is sharp. The strongest peak of energy loss can lie far higher. Over 8 eV ε₁ often grazes zero, so the plasmon can be many eV wide, and another zero could have counted. Its energy hasn't been tested against measurement."], "structure": {"cell": {"a": 3.714, "c": 7.35}, "sites": [["Zr", "1a", 0, 0, 0], ["Ni", "1c", 0.5, 0.5, 0], ["Ni", "1d", 0.5, 0.5, 0.5], ["Ni", "4i", 0, 0.5, 0.2514], ["Sn", "1b", 0, 0, 0.5]], "relaxed_in": "r²SCAN", "starting_structure": "a guess, made by putting other elements into a known structure and scaling its cell"}, "values": {"unscreened_plasma_energy_of_free_electrons_eV": 2.68, "least_unscreened_plasma_energy_over_polarisations_eV": 2.6, "polarisation_of_plasmon_and_onset": "none, as they are those of the mean ε", "lowest_plasmon_eV": 15.39, "interband_onset_eV": null, "reflectance_percent": {"450 nm": 49, "550 nm": 61, "633 nm": 68, "650 nm": 70}, "permittivity_at_633_nm": {"ε1": -12, "ε2": 24}, "dip_in_reflectance": {"wavelength_nm": 430, "reflectance_percent": 48}, "interband_ε2": {"0.5 eV": 12, "0.75 eV": 45, "1 eV": 73, "1.25 eV": 50, "1.5 eV": 45, "2 eV": 22, "3 eV": 16, "5 eV": 6.6}, "plasmonic_quality_−ε1/ε2_at_633_nm": 0.52, "colour_CIELAB": {"L*": 82, "a*": 1, "b*": 11, "C*": 11}, "sunlight_absorbed_by_an_opaque_piece_percent": 38, "daylight_through_a_10_nm_film_percent": 22, "width_of_hyperbolic_range_eV": 0.0, "absorption_of_a_small_sphere_in_water_um2_per_um3": {"400 to 700 nm": 15, "700 to 1350 nm": 2.7}, "mean_interband_ε2_from_800_to_2500_nm": 49}, "ground_state": {"method": "r²SCAN", "program": "dft", "energy_above_hull_meV_per_atom": 18, "magnetic_order": "none"}, "notes_on_the_results": {"notes": ["The free electrons' plasma energy is 2.68 eV (2.7 across c and 2.6 along c). The mean ε₁ first rises through zero at 0.33 eV, but with an ε₂ of 23 that is too damped to count as a plasmon. The lowest zero that is sharp, or has little loss, is the plasmon at 15.39 eV.", "Up to 8 eV, the mean ε₂ of the transitions between bands has a local peak of 73 at 1.0 eV. It is already over 1 at 0.3 eV, the lowest energy that is looked at, so no onset is given. A clear window, in which it stays under 1 just above the plasmon, is looked for only where the plasmon lies under 5 eV.", "At 633 nm, depending on the polarisation, it reflects 66% across c and 72% along c, a contrast of 6 points.", "The absorption of a small sphere of it in water has no strong, clear peak between 0.5 and 5 eV, but rises to 80 μm² per μm³ by 5 eV. The sphere's plasmon needs ε₁ near −3.5 and a small ε₂.", "From 3.04 eV to 3.82 eV, ε₁ is negative for one polarisation and positive for another, and that is the widest of several such stretches. But to count as hyperbolic it has to be larger in size than ε₂ in both, and no such range is 0.05 eV wide. Within that stretch it comes nearest at 3.53 eV, where ε is −2.2 + 15i across c and 1.9 + 13i along c."]}, "run_times": {"this_property": ["r²SCAN single point with independent-particle optics (8 atoms, 576 k-points, 137 bands, k·p interpolation between the k-points): 90 s on 4 vCPUs (Intel Xeon)."]}}